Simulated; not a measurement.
{"formula": "BaYNi2P2", "space_group": "P-3m1", "property": "electric field gradients and quadrupole couplings", "method": {"name": "r²SCAN", "program": "our DFT code", "known_error": "In our tests on 74 crystals, 83 quadrupole couplings of various elements lay typically 10% from the measured ones, and within 25% four times in five, though small ones can be far off."}, "notes": ["The gradients are for atoms at rest. Vzz is the tensor's principal value of largest size. A coupling is the size of eQVzz/h, for the isotope's tabulated quadrupole moment Q (Stone, IAEA, INDC(NDS)-0833, 2021).", "The gradient at Ni is less sure than the known error says. In our repeats of gradients over 0.3 × 10²¹ V/m² that passed our other checks, our DFT code's and VASP's sizes differed by over a quarter at 17 of 48 sites of Ni and 12 of 44 of Ir, against 4% of all others."], "caution": "Some of these results are doubtful; see the notes after them.", "values": {"sites": {"Ba": {"Vzz_1e21_V_per_m2": -18.7, "asymmetry": 0.0, "Vzz_axis": "along c", "isotope": "137Ba", "quadrupole_coupling_size_MHz": 107, "highest_NQR_line_MHz": 53.4}, "Y": {"Vzz_1e21_V_per_m2": -1.61, "asymmetry": 0.0}, "Ni": {"Vzz_1e21_V_per_m2": 3.88, "asymmetry": 0.0, "isotope": "61Ni", "quadrupole_coupling_size_MHz": 15.2, "highest_NQR_line_MHz": 7.6}, "P": {"Vzz_1e21_V_per_m2": -1.19, "asymmetry": 0.0}}}, "structure": {"cell": {"a": 3.926, "c": 8.663}, "sites": [["Ba", "1a", 0, 0, 0], ["Y", "1b", 0, 0, 0.5], ["Ni", "2d", "1/3", "2/3", 0.2786], ["P", "2d", "1/3", "2/3", 0.7181]], "relaxed_in": "r²SCAN", "starting_structure": "a guess, made by putting other elements into a known structure and scaling its cell"}, "ground_state": {"method": "r²SCAN", "program": "our DFT code", "energy_above_hull_meV_per_atom": 63, "magnetic_order": "none"}, "notes_on_the_results": {"notes": ["At Y, Ni and P, a coarser mesh of k-points may change the gradient by up to a quarter, or by 0.04 × 10²¹ V/m² where it is small."]}, "run_times": {"this_property": ["Our DFT code, r²SCAN single point with electric field gradients (6 atoms, 4,320 k-points): 13 s on 16 vCPUs (AMD EPYC).", "Our DFT code, r²SCAN single point with electric field gradients (6 atoms, 1,944 k-points): 24 s on 4 vCPUs (AMD EPYC).", "Together these used 5.1 vCPU-minutes."]}}